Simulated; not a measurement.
{"material": "amorphous GeO₂", "defect": "Cu in place of Ge", "method": "These results are calculated by density functional theory, in the hybrid HSE06 unless a key names another functional. The film is modelled by 6 periodic cells, with no surface, which were chosen from 11 for a low energy and a wide gap. First the learned potential PET-MAD-S 1.6 quenched them from the melt at about 60 K/ps, with springs to keep hot anions from pairing. r²SCAN then aged each by keeping whichever of over 100 local disturbances lowered it, and r²SCAN+rVV10 relaxed it to zero stress. Plain r²SCAN then relaxed its atoms once more. Each site is a random Ge atom of a cell. The film only relaxes about the defect, and isn't melted or annealed with it, so an impurity that was there during growth may be bonded otherwise. Our plane-wave PAW DFT code relaxed each charge at fixed volume and spin, first in r²SCAN (500 eV) from distorted starts and from the neighbouring charges' structures, and then in HSE06 (450 eV) from the best of those, at the k-point (¼, ¼, ¼), with Γ too for the band edges. Spin–orbit coupling and zero-point motion are left out. Charged cells have Kumagai and Oba's correction, and vertical levels that of Gake et al., both in our own code, with the film's dielectric constants from perturbation theory in r²SCAN, at Γ in one to three of its cells.", "known_error": "In our tests, mostly on vacancies, H and main-group guests in oxides and nitrides, a site's thermodynamic level in HSE06 moved by 0.05 eV in VASP at the same structures (root mean square), by 0.2 in a cell four times as large, and by 0.2 with 60% more starts, which moved a mean of six sites by 0.1. Most hardly moved, and a few by 1 eV or more. Those starts moved HSE06's vertical levels by 0.4 eV, and formation energies in both HSE06 and r²SCAN by 0.2, apart from two sites in Si₃N₄. Where we compared them, HSE06's gaps of such cells lay from about 1.5 eV under measured ones (SiO₂ and AlN) to about 1 over (Nb₂O₅), so whether a level near an edge is in a real film's gap isn't settled.", "check_against_measurements": "In HSE06, eleven vertical levels in amorphous oxides were 0.9 eV from measured absorption, photoemission and detrapping energies (root mean square), which misses our bar of 0.6, though an absorption also has the attraction that these leave out. The error in a change was 1.2 eV, against 2.1 for predicting none. HSE06's thermodynamic levels in two silicate glasses failed against redox potentials in melts: under 80% of pairs were in order, and changes were worse than predicting none. A melt compensates each charge and these cells don't, and the errors follow the defect's charge, by about 1 eV for each unit.", "definitions": "A level is the Fermi level at which two relaxed charges are equal in energy, whatever barrier lies between them. A vertical level keeps the atoms of its first charge, and has no attraction between electron and hole. Each method's edges are its own highest filled and lowest empty levels of the same cell with nothing added. They can be tail states, and they and the film's own traps can lie on the miscoordinated atoms that a fast quench leaves. U is the level at which a charge gains an electron less that at which it loses one. It is given only at sites where every carrier is on or beside the defect, and the spin on the Cu changes in both steps with no bond between anions made or broken, so its mean needn't be the difference of the mean levels. A carrier counts as spread if under about half of it lies in a sphere of 15 atoms' volume. So small a cell can't hold a shallow, hydrogen-like state. A state with no unpaired electron is spin-restricted. Each method has its own state of each charge, which is the lowest that it found, except that one with a spread carrier has to be 0.7 eV lower to count, and one with a carrier trapped elsewhere 0.5 eV. Charges that weren't tried can be lower, as the film itself can trap further carriers. A bond is any contact within 0.45 Å of the covalent radii's sum that no third atom bridges at over 80°. Formation energies have the Fermi level at the method's own valence edge, and exchange atoms with fcc Cu and Ge. They leave out what the glass itself gained, where undoing the defect shows a gain. If the Cu held all the change, its formal valence would be the charge plus 4. An atom's spin or share is that in its Voronoi cell.", "charges_tried": ["0", "−1", "−2"], "charges_left_out_as_too_large_for_the_cell": ["−3"], "site": "1 of 6", "place_angstrom": [4.86, 7.42, 12.42], "bonds_of_the_Ge_that_was_there_in_r2scan": "O at 1.72, O at 1.74, O at 1.74, O at 1.75 Å", "the_host_cells_atoms_by_number_of_bonds_in_r2scan": {"Ge": {"4": 36}, "O": {"2": 72}}, "structure_before_relaxing_made_from_the_r2scan_host": {"lattice_angstrom": [[11.444, -0.068, -0.373], [-0.068, 12.42, 0.459], [-0.373, 0.459, 12.699]], "positions_angstrom": {"Ge1": [3.76, 1.46, 8.54], "Ge2": [0.64, 10.19, 10.14], "Ge3": [9.76, 11.11, 5.65], "Ge4": [7.08, 12.01, 9.67], "Ge5": [5.91, 4.74, 8.58], "Ge6": [6.96, 0.12, 1.42], "Ge7": [3.32, 8.8, 7.38], "Ge8": [0.88, 7.41, 3.14], "Ge9": [10.49, 8.45, 7.55], "Ge10": [5.76, 1.45, 11.22], "Ge11": [6.03, 5.96, 5.7], "Ge12": [4.54, 4.21, 11.34], "Ge13": [0.27, 11.69, 3.42], "Ge14": [8.16, 3.76, 5.12], "Ge15": [1.44, 3.83, 12.11], "Ge16": [2.68, 9.98, 2.54], "Ge17": [5.54, 9.24, 9.69], "Ge18": [11.09, 4.19, 6.23], "Ge19": [-0.17, 1.21, 6.78], "Ge20": [9.24, 10.26, 10.93], "Ge21": [9.39, 7.96, 2.38], "Ge22": [6.57, 2.08, 7.36], "Ge23": [7.41, 10.18, 3.67], "Ge24": [11.04, 1.77, 0.88], "Ge25": [1.26, 6.89, 6.11], "Ge26": [7.54, 7.35, 8.1], "Ge27": [8.21, 2.91, 2.11], "Ge28": [0.89, 6.27, 0.23], "Ge29": [9.81, 11.58, 0.73], "Ge30": [2.2, 9.34, 12.5], "Ge31": [4.9, 8.51, 4.62], "Ge32": [7.41, 5.89, 1.35], "Ge33": [0.74, 2.91, 9.08], "Ge34": [9.13, 7.42, 12.09], "Ge35": [1.94, 11.64, 7.79], "O36": [2.0, 11.35, 3.38], "O37": [0.73, 11.54, 9.04], "O38": [10.75, 7.72, 3.42], "O39": [8.85, 8.56, 10.79], "O40": [8.56, 11.0, 12.35], "O41": [9.99, 7.98, 0.74], "O42": [-0.13, 2.69, 5.87], "O43": [2.2, 10.05, 10.9], "O44": [10.34, 1.03, 12.32], "O45": [4.0, 8.82, 8.98], "O46": [7.2, 0.84, 10.44], "O47": [-0.19, 7.68, 6.62], "O48": [9.27, 7.39, 8.2], "O49": [3.12, 3.36, 11.92], "O50": [4.82, 2.18, 7.36], "O51": [8.93, 3.19, 3.67], "O52": [0.53, 3.16, 10.78], "O53": [8.59, 9.48, 2.59], "O54": [8.43, 6.52, 2.62], "O55": [9.79, 12.65, 6.44], "O56": [5.65, 8.4, 11.22], "O57": [6.99, 0.42, 7.7], "O58": [0.75, 5.27, 5.72], "O59": [0.22, 4.37, 8.26], "O60": [11.0, 10.74, 1.7], "O61": [6.97, 1.68, 2.2], "O62": [11.59, 8.7, 8.89], "O63": [5.23, 5.09, 7.0], "O64": [6.9, 4.88, 4.66], "O65": [10.4, 6.26, 11.86], "O66": [4.81, 5.71, 12.12], "O67": [1.22, 12.79, 6.71], "O68": [9.61, 2.77, 1.06], "O69": [6.83, 8.86, 8.59], "O70": [6.88, 6.09, 9.13], "O71": [2.57, 7.23, 7.22], "O72": [4.83, 6.77, 4.71], "O73": [4.55, 9.16, 6.2], "O74": [8.69, -0.15, 1.33], "O75": [0.0, 0.98, 2.76], "O76": [1.9, 7.39, 4.55], "O77": [6.58, 8.83, 4.34], "O78": [4.05, 9.3, 3.34], "O79": [2.1, 10.03, 7.13], "O80": [0.99, 2.8, 0.84], "O81": [7.37, 2.39, 5.86], "O82": [7.71, 6.5, 12.42], "O83": [2.35, 2.47, 8.58], "O84": [0.73, 8.37, 12.38], "O85": [6.99, 3.35, 8.51], "O86": [9.37, 4.56, 6.12], "O87": [4.39, 1.25, 10.16], "O88": [9.79, 9.9, 6.9], "O89": [6.29, 11.24, 2.87], "O90": [8.56, 11.1, 9.56], "O91": [7.15, 7.08, 6.42], "O92": [11.1, 10.93, 4.53], "O93": [5.89, 3.14, 11.66], "O94": [1.48, 8.75, 2.23], "O95": [4.52, 4.48, 9.6], "O96": [3.01, 10.24, 0.84], "O97": [10.94, 10.61, 10.99], "O98": [3.29, 8.02, 12.79], "O99": [8.21, 11.12, 4.89], "O100": [0.92, 6.08, 1.99], "O101": [5.96, 0.07, 0.0], "O102": [3.44, 12.25, 8.41], "O103": [5.73, 10.94, 10.03], "O104": [7.15, 4.21, 1.62], "O105": [1.58, 5.57, 12.19], "O106": [-0.32, 1.65, 8.48], "O107": [6.05, 6.98, 1.27], "Cu108": [4.86, 7.42, 12.42]}}, "gap_in_hse06_ev": 5.41, "gap_in_r2scan_ev": 4.13, "levels": [{"charges": "0/−1", "above_valence_edge_in_hse06_ev": 2.1, "below_conduction_edge_in_hse06_ev": 3.31, "above_valence_edge_in_r2scan_ev": 1.34, "notes_on_hse06": ["Here the spin changes on the atoms beside the Cu, and hardly on the Cu itself."]}, {"charges": "−1/−2", "above_valence_edge_in_hse06_ev": 3.92, "below_conduction_edge_in_hse06_ev": 1.49, "above_valence_edge_in_r2scan_ev": 3.49}], "vertical_levels": [{"from_charge": "0", "to_charge": "−1", "above_valence_edge_in_hse06_ev": 3.75, "below_conduction_edge_in_hse06_ev": 1.65}, {"from_charge": "−1", "to_charge": "0", "above_valence_edge_in_hse06_ev": 0.89, "below_conduction_edge_in_hse06_ev": 4.52}, {"from_charge": "−1", "to_charge": "−2", "above_valence_edge_in_hse06_ev": 5.36, "below_conduction_edge_in_hse06_ev": 0.05}, {"from_charge": "−2", "to_charge": "−1", "above_valence_edge_in_hse06_ev": 1.94, "below_conduction_edge_in_hse06_ev": 3.46}], "states_in_hse06": [{"charge": "0", "unpaired_electrons": 1, "carriers": "on or beside the defect", "lowest_of_the_charges_tried_at_fermi_levels": "below 2.10 eV", "formation_energy_in_r2scan_ev": 5.87, "bonds_of_the_added_Cu": "O at 1.74, O at 1.77, O at 1.84, O at 1.85 Å", "atoms_with_most_spin": [{"atom": "O107", "spin": 0.69, "from_the_added_atom_angstrom": 1.9, "bonds": "Ge at 1.82, Cu at 1.85 Å"}, {"atom": "O66", "spin": 0.33, "from_the_added_atom_angstrom": 1.8, "bonds": "Ge at 1.76, Cu at 1.84 Å"}], "other_minima": [{"uncorrected_energy_over_this_in_hse06_ev": 0.06, "unpaired_electrons": 1}, {"uncorrected_energy_over_this_in_hse06_ev": 0.43, "unpaired_electrons": 3}, {"uncorrected_energy_over_this_in_hse06_ev": 0.52, "unpaired_electrons": 3}, {"uncorrected_energy_over_this_in_hse06_ev": 0.57, "unpaired_electrons": 3}], "unpaired_electrons_tried_in_either_method": [1, 3], "starts": {"HSE06": 6, "r²SCAN": 20}, "largest_force_ev_per_angstrom": 0.054, "relaxed_positions_of_atoms_that_moved_over_0.15_angstrom": {"Ge7": [3.24, 9.04, 7.04], "Ge8": [0.73, 7.25, 3.07], "Ge12": [4.74, 4.21, 11.4], "Ge15": [1.59, 3.72, 12.17], "Ge16": [2.47, 9.8, 2.48], "Ge17": [5.42, 9.23, 9.44], "Ge18": [10.99, 4.22, 6.47], "Ge24": [11.2, 1.77, 0.99], "Ge28": [1.2, 6.31, 0.17], "Ge30": [2.85, 9.46, 12.4], "Ge31": [4.79, 8.39, 4.36], "Ge32": [7.37, 5.76, 1.1], "Ge33": [0.72, 2.8, 9.2], "Ge34": [9.26, 7.6, 12.07], "O36": [1.97, 11.15, 3.47], "O38": [10.55, 7.24, 3.35], "O39": [8.67, 8.69, 10.85], "O40": [8.69, 11.12, 12.28], "O42": [-0.28, 2.76, 6.05], "O43": [2.31, 9.93, 10.82], "O45": [3.99, 9.52, 8.51], "O47": [-0.2, 7.81, 6.48], "O49": [3.32, 3.46, 12.1], "O52": [0.74, 2.86, 10.92], "O53": [8.75, 9.49, 2.83], "O54": [7.98, 6.73, 2.41], "O56": [4.96, 7.79, 10.32], "O58": [0.78, 5.24, 6.09], "O59": [0.02, 4.27, 8.54], "O62": [11.75, 8.63, 8.78], "O65": [10.8, 6.97, 11.59], "O66": [5.38, 5.71, 12.06], "O68": [9.79, 2.78, 1.2], "O69": [6.78, 8.85, 8.42], "O70": [7.09, 6.05, 9.04], "O71": [2.58, 7.43, 7.08], "O73": [4.36, 9.32, 5.75], "O75": [0.13, 0.96, 2.84], "O76": [1.78, 7.16, 4.45], "O77": [6.46, 8.72, 4.06], "O78": [3.85, 8.87, 3.0], "O79": [1.97, 10.22, 6.84], "O80": [1.19, 2.75, 0.95], "O82": [8.0, 6.44, 12.37], "O84": [2.12, 7.91, 12.76], "O88": [9.94, 10.02, 7.03], "O94": [1.12, 8.73, 2.29], "O95": [4.64, 4.53, 9.68], "O96": [2.86, 10.27, 0.84], "O97": [11.01, 10.33, 10.98], "O98": [4.58, 9.18, 12.41], "O99": [8.07, 10.92, 5.12], "O100": [0.87, 5.98, 1.87], "O103": [5.87, 10.77, 10.14], "O104": [7.3, 4.12, 1.53], "O105": [1.51, 5.43, 12.01], "O107": [5.69, 6.46, 1.06], "Cu108": [4.99, 7.51, 12.03]}}, {"charge": "−1", "unpaired_electrons": 0, "carriers": "on or beside the defect", "lowest_of_the_charges_tried_at_fermi_levels": "above 2.10 eV and below 3.92 eV", "formation_energy_in_r2scan_ev": 7.21, "correction_included_in_hse06_ev": 0.27, "bonds_of_the_added_Cu": "O at 1.79, O at 1.79, O at 1.80, O at 1.85 Å", "other_minima": [{"uncorrected_energy_over_this_in_hse06_ev": 0.34, "unpaired_electrons": 2}, {"uncorrected_energy_over_this_in_hse06_ev": 0.66, "unpaired_electrons": 2}], "unpaired_electrons_tried_in_either_method": [0, 2], "starts": {"HSE06": 4, "r²SCAN": 20}, "largest_force_ev_per_angstrom": 0.01, "relaxed_positions_of_atoms_that_moved_over_0.15_angstrom": {"Ge7": [3.23, 9.01, 7.08], "Ge8": [0.77, 7.33, 3.08], "Ge12": [4.8, 4.29, 11.47], "Ge15": [1.63, 3.77, 12.16], "Ge16": [2.53, 9.87, 2.46], "Ge17": [5.37, 9.14, 9.51], "Ge18": [11.02, 4.22, 6.39], "Ge21": [9.26, 7.79, 2.41], "Ge28": [1.23, 6.36, 0.18], "Ge30": [2.9, 9.51, 12.37], "Ge31": [4.8, 8.41, 4.39], "Ge32": [7.28, 5.79, 1.07], "Ge34": [9.26, 7.51, 12.11], "O38": [10.62, 7.34, 3.41], "O39": [8.64, 8.63, 10.9], "O40": [8.66, 11.11, 12.29], "O42": [-0.27, 2.74, 6.0], "O45": [3.95, 9.48, 8.55], "O49": [3.36, 3.48, 12.1], "O52": [0.77, 2.96, 10.87], "O53": [8.7, 9.4, 2.77], "O54": [8.22, 6.43, 2.47], "O56": [4.96, 7.69, 10.34], "O57": [6.86, 0.35, 7.72], "O58": [0.8, 5.22, 5.97], "O59": [0.07, 4.31, 8.45], "O62": [11.75, 8.65, 8.78], "O64": [6.82, 4.77, 4.75], "O65": [10.84, 6.99, 11.59], "O66": [5.4, 5.72, 12.23], "O68": [9.72, 2.8, 1.16], "O69": [6.71, 8.81, 8.42], "O70": [7.14, 6.01, 9.06], "O71": [2.55, 7.4, 7.1], "O73": [4.33, 9.3, 5.79], "O76": [1.82, 7.24, 4.46], "O77": [6.48, 8.74, 4.17], "O78": [3.89, 8.94, 3.02], "O79": [1.96, 10.2, 6.87], "O80": [1.15, 2.78, 0.89], "O82": [8.09, 6.29, 12.42], "O84": [2.12, 8.0, 12.77], "O88": [9.95, 9.99, 6.95], "O93": [6.04, 3.06, 11.65], "O94": [1.16, 8.81, 2.3], "O95": [4.66, 4.53, 9.73], "O97": [10.96, 10.32, 10.98], "O98": [4.61, 9.27, 12.3], "O99": [8.13, 10.96, 5.02], "O103": [5.83, 10.72, 10.13], "O105": [1.57, 5.48, 12.05], "O107": [6.07, 7.04, 1.1], "Cu108": [5.08, 7.55, 12.12]}}, {"charge": "−2", "unpaired_electrons": 1, "carriers": "on or beside the defect", "lowest_of_the_charges_tried_at_fermi_levels": "above 3.92 eV", "formation_energy_in_r2scan_ev": 10.7, "correction_included_in_hse06_ev": 1.02, "bonds_of_the_added_Cu": "O at 1.82, O at 1.84, O at 1.84 Å", "atoms_with_most_spin": [{"atom": "Cu108", "spin": 0.76}, {"atom": "O98", "spin": 0.1, "from_the_added_atom_angstrom": 1.8, "bonds": "Ge at 1.68, Cu at 1.84 Å"}], "other_minima": [{"uncorrected_energy_over_this_in_hse06_ev": 0.12, "unpaired_electrons": 1}], "unpaired_electrons_tried_in_either_method": [1], "starts": {"HSE06": 2, "r²SCAN": 14}, "largest_force_ev_per_angstrom": 0.037, "relaxed_positions_of_atoms_that_moved_over_0.15_angstrom": {"Ge1": [3.78, 1.46, 8.74], "Ge4": [7.21, 12.27, 9.74], "Ge5": [5.75, 5.24, 8.78], "Ge6": [6.92, 0.2, 1.58], "Ge7": [3.22, 9.05, 7.06], "Ge8": [0.38, 7.37, 2.88], "Ge10": [5.5, 1.35, 11.44], "Ge11": [5.83, 6.01, 5.8], "Ge12": [4.81, 4.33, 11.64], "Ge13": [0.32, 11.61, 3.54], "Ge14": [8.1, 3.92, 5.25], "Ge15": [1.66, 3.75, 12.2], "Ge16": [2.43, 9.73, 2.3], "Ge17": [5.67, 9.91, 9.03], "Ge18": [10.99, 4.29, 6.38], "Ge19": [-0.35, 1.27, 6.85], "Ge21": [8.8, 7.47, 1.96], "Ge22": [6.82, 2.51, 7.78], "Ge23": [7.43, 9.95, 3.55], "Ge24": [11.28, 1.68, 1.04], "Ge25": [1.12, 6.97, 5.92], "Ge26": [7.5, 7.63, 7.96], "Ge27": [8.36, 2.85, 2.24], "Ge28": [1.01, 6.27, 0.03], "Ge30": [2.7, 9.27, 12.19], "Ge31": [4.7, 8.46, 4.35], "Ge32": [7.3, 5.45, 0.7], "Ge34": [9.14, 7.17, 11.81], "Ge35": [1.81, 11.78, 7.84], "O36": [1.98, 11.14, 3.25], "O38": [10.23, 7.35, 3.14], "O39": [8.67, 8.5, 10.73], "O40": [8.74, 10.83, 12.47], "O41": [9.92, 7.58, 0.58], "O42": [-0.39, 2.78, 6.01], "O43": [2.31, 10.06, 10.66], "O44": [10.57, 0.91, 12.51], "O45": [4.18, 9.15, 8.5], "O46": [6.79, 0.32, 10.89], "O47": [-0.33, 7.76, 6.46], "O49": [3.38, 3.41, 12.14], "O50": [5.1, 2.19, 7.86], "O51": [8.88, 3.39, 3.81], "O52": [0.78, 3.02, 10.87], "O53": [8.35, 9.13, 2.37], "O54": [8.22, 5.83, 2.25], "O56": [5.91, 9.86, 10.7], "O57": [7.81, 1.33, 8.55], "O58": [0.78, 5.27, 5.94], "O59": [0.12, 4.34, 8.42], "O60": [10.56, 10.84, 2.12], "O61": [7.32, 1.47, 2.69], "O62": [11.69, 8.62, 8.76], "O63": [4.97, 5.4, 7.21], "O64": [6.66, 4.82, 4.86], "O65": [10.66, 6.44, 11.36], "O66": [5.29, 5.63, 12.65], "O67": [1.1, 12.97, 6.79], "O68": [9.9, 2.67, 1.38], "O69": [6.95, 9.26, 8.03], "O70": [6.61, 6.71, 9.17], "O71": [2.47, 7.48, 6.92], "O72": [4.64, 6.77, 4.78], "O73": [4.19, 9.46, 5.68], "O74": [8.46, 0.11, 0.78], "O75": [0.29, 0.93, 2.91], "O76": [1.49, 7.31, 4.27], "O77": [6.4, 8.74, 4.22], "O78": [3.8, 8.84, 2.94], "O79": [1.97, 10.26, 7.04], "O80": [1.23, 2.68, 0.92], "O81": [7.45, 2.57, 6.17], "O82": [8.04, 5.85, 11.97], "O84": [1.26, 8.26, 12.27], "O85": [7.02, 4.06, 8.56], "O86": [9.32, 4.78, 6.2], "O87": [4.11, 1.08, 10.41], "O90": [8.58, 11.2, 9.73], "O92": [11.27, 10.95, 4.74], "O93": [5.96, 3.03, 11.35], "O94": [0.95, 8.85, 2.16], "O95": [4.54, 4.92, 9.98], "O96": [2.91, 10.12, 0.68], "O97": [10.94, 10.3, 10.96], "O98": [4.08, 8.34, 12.36], "O99": [8.36, 10.82, 4.74], "O100": [0.81, 6.08, 1.76], "O101": [5.63, 0.48, 0.42], "O102": [3.33, 12.38, 8.4], "O103": [5.93, 11.64, 8.72], "O104": [7.3, 3.7, 1.2], "O107": [7.19, 7.3, 0.68], "Cu108": [5.87, 8.69, 12.1]}}]}